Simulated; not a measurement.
{"formula": "BaMg2Bi2", "space_group": "P-3m1", "property": "point defect", "of": {"defect": "O on Bi's site"}, "method": {"name": "HSE06 supercell at one k-point, with the atoms held where r²SCAN+rVV10 left them after a search in PBEsol, and corrected for its size", "program": "VASP 6.6.1, with our DFT code for the band gap and the permittivities, and pydefect 0.10.1 for the correction", "known_error": "Twenty donors' levels were 0.13 eV from measured ones on average, but the eight deeper than 0.1 eV were 0.3 off and the worst 1.2."}, "notes": ["Charges from +1 to −1 were calculated, in a supercell of 50 atoms whose images lie 11.8 Å apart. There, at one mean-value k-point, away from Γ, VASP relaxed nine defect structures with PBEsol, and then, with r²SCAN+rVV10, the best at each charge that the defect held. A relaxation stops, often at its first step in the second functional, once it is predicted to gain under 4 meV more in the first or 8 meV in the second, and that gain is counted. One that runs out of steps may have up to 50 meV left. The size correction (after Kumagai and Oba) uses a static permittivity of 15.5 to 17.2 by axis.", "Only the nearest neighbours are listed, so longer bonds may be left out.", "The remaining notes are on the crystal's structure and ground state.", "The ground state's two gaps alone don't show whether spin–orbit coupling has inverted the bands.", "Without spin–orbit coupling, the gap in r²SCAN+rVV10 of a compound of Pb, Bi or Po can be far wider than the real one, as it is in PbTe and Bi₂Te₃.", "With spin–orbit coupling a gap in r²SCAN+rVV10 is usually too narrow, unless the bands are inverted, so it needn't be nearer the real one than the gap without."], "structure": {"cell": {"a": 4.864, "c": 8.247}, "sites": [["Ba", "1a", 0, 0, 0], ["Mg", "2d", "1/3", "2/3", 0.3778], ["Bi", "2d", "1/3", "2/3", 0.7357]], "relaxed_in": "r²SCAN+rVV10", "starting_structure": "a measured one from the Crystallography Open Database"}, "values": {"host_band_gap_eV": 1.12, "stable_charges": [1, 0, -1], "transition_levels": [{"charges": "+1/0", "above_valence_band_eV": 0.57, "below_conduction_band_eV": 0.56}, {"charges": "0/-1", "above_valence_band_eV": 0.87, "below_conduction_band_eV": 0.25}]}, "ground_state": {"method": "r²SCAN+rVV10", "program": "our DFT code", "energy_above_hull_meV_per_atom": 0, "magnetic_order": "none"}, "notes_on_the_results": {"notes": ["VASP then ran HSE06 on three of the defect's structures and on the perfect cell, with the atoms held. Those are the states that were stable in r²SCAN or might become so, and the hybrid hasn't tested any other charge. The valence-band top is the perfect cell's highest level, moved by r²SCAN's step from its k-point to the true top, and the gap of 1.1 eV is HSE06's by our DFT code. These values leave out spin–orbit coupling, which narrows the ground state's gap by 0.59 eV.", "As the Fermi level rises through the gap, the defect's charge goes from +1 to 0, then −1. (+1/0) lies 0.57 eV above the valence-band top and 0.56 eV below the conduction-band bottom. (0/−1) lies 0.87 eV above the valence-band top and 0.25 eV below the conduction-band bottom.", "Counting from the valence-band top, the study from r²SCAN+rVV10's energies, in the same gap, has (+1/0) at 0.52 eV; (0/−1) at 0.92 eV.", "At a charge of +1, it has 4 Mg at 2.04 to 2.12 Å, where Bi had 4 Mg at 2.96 Å and 3 Ba at 3.56 Å (of which 3 Ba are now 4.59 to 4.62 Å away), and lies 1.2 Å off the site, and 3 Mg atoms have moved 0.7 Å towards the defect's site. At a charge of 0, with one unpaired electron and 42% of the atoms' spin on one O and three Ba, it has 4 Mg at 2.00 to 2.07 Å, where Bi had 4 Mg at 2.96 Å and 3 Ba at 3.56 Å (of which 3 Ba are now 4.55 to 4.58 Å away), and lies 1.3 Å off the site, and 3 Mg atoms have moved 0.8 Å towards the defect's site. At a charge of −1, it has 4 Mg at 1.96 to 2.03 Å, where Bi had 4 Mg at 2.96 Å and 3 Ba at 3.56 Å (of which 3 Ba are now 4.57 to 4.64 Å away), and lies 1.4 Å off the site, and 3 Mg atoms have moved 0.8 to 0.9 Å towards the defect's site."]}, "run_times": {"this_property": ["Our DFT code, r²SCAN single point, 2 runs (5 atoms): 4 s (75 k-points) and 6 s (288 k-points) on 4 vCPUs (AMD EPYC).", "Our DFT code, r²SCAN single point with band energies, 4 runs (5 atoms): from 5 s (75 k-points, bands at 12 k-points) to 8 s (75 k-points, bands at 68 k-points) on 4 vCPUs (AMD EPYC), summing to 26 s.", "Our DFT code, HSE06 single point with band energies (5 atoms, 144 k-points, bands at 2 k-points): 38 s on 16 vCPUs (AMD EPYC).", "Our DFT code, r²SCAN DFPT Γ-point phonons, permittivity and Born charges with their ground state (5 atoms, 196 k-points, 847-point k-mesh for the density and further k-points of its own for the field's response): 57 s on 16 vCPUs (AMD EPYC).", "pydefect, finite-size charge corrections, 10 runs: 2 s each on 4 vCPUs, summing to 20 s.", "Its runs, timed or not, include those on the perfect crystal, and the semilocal search for the defect's structures."]}}